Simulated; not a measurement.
{"formula": "Si", "space_group": "Cmcm", "property": "point defect", "of": {"defect": "interstitial H"}, "method": {"name": "r²SCAN supercell at one k-point, searched from several starting structures in PBEsol, corrected for its size, and set against HSE06's band edges", "program": "VASP 6.6.1, with our DFT code for the band edges and the permittivity, and pydefect 0.10.1 for the correction", "known_error": "Hydrogen's levels were 0.07 eV from measured ones on average in eight semiconductors; formation energies were 0.5 eV off for Schottky and Frenkel pairs, nearly all in halides, and a like calculation of neutral oxygen vacancies was 0.8 eV off."}, "notes": ["Charges from +1 to −1 were calculated, in a supercell of 60 atoms whose images lie 10.7 Å apart. There, at one mean-value k-point, away from Γ, VASP relaxed ten defect structures with PBEsol, and then, with r²SCAN, the best at each charge that the defect held. A relaxation stops, often at its first step in the second functional, once it is predicted to gain under 4 meV more in the first or 8 meV in the second, and that gain is counted. One that runs out of steps may have up to 50 meV left. The size correction (after Kumagai and Oba) uses a static permittivity of 10.4 to 12.9 by axis.", "H₂ is taken as no richer than at 1000 K and 1 bar, and all else is at 0 K.", "Only its likeliest places were calculated, so a lower one may have been missed. Only the nearest neighbours are listed, so longer bonds may be left out."], "caution": "The crystal's structure or ground state is in some doubt; see the notes after the results.", "structure": {"cell": {"a": 3.83, "b": 10.719, "c": 12.685}, "sites": [["Si", "8f", 0, 0.0287, 0.0906], ["Si", "8f", 0, 0.2427, 0.0549], ["Si", "8f", 0, 0.4287, 0.1573]], "relaxed_in": "r²SCAN", "starting_structure": "a calculated one from the Materials Project"}, "values": {"host_band_gap_eV": 1.03, "stable_charges": [1, -1], "transition_levels": [{"charges": "+1/-1", "above_valence_band_eV": 0.63, "below_conduction_band_eV": 0.41}], "formation_energy_with_fermi_level_at_valence_band_top_eV": {"+1": 1.38, "-1": 2.64}, "formation_energy_with_fermi_level_in_mid_gap_eV": 1.9, "growth_for_these_energies": {"favours_the_defect": "most", "chemical_potentials_from_elements_at_0_K_eV": {"H": -0.71}, "in_equilibrium_with": ["H₂ gas at 1000 K and 1 bar"]}}, "ground_state": {"method": "r²SCAN", "program": "our DFT code", "energy_above_hull_meV_per_atom": 110, "magnetic_order": "none"}, "notes_on_the_results": {"notes": ["Aligned by the mean electrostatic potential, HSE06's valence-band top lies 0.24 eV below r²SCAN's, and its conduction-band bottom 0.08 eV above r²SCAN's, whose gap is 0.71 eV with the supercell's settings. Unless it is said below, a deep level stays put while those edges move, so its depth changes by that edge's shift.", "The level (+1/−1) takes more than one electron at once (negative U), and there the charge 0 lies 0.37 eV higher by a hydrogen-like estimate.", "At a charge of +1, it has 2 Si at 1.63 Å. At a charge of −1, it has 1 Si at 1.61 Å.", "The remaining notes are on the crystal's structure and ground state.", "Another structure of this formula, a measured one (COD 4104917) in space group Fd-3m, lies 110 meV per atom below the crystal.", "At its size, the gap in r²SCAN is typically 20 to 40% too narrow, by our tests, and can be under half the real one."]}, "run_times": {"this_property": ["Our DFT code, r²SCAN single point (12 atoms, 40 k-points): 6 s on 4 vCPUs (AMD EPYC).", "Our DFT code, HSE06 single point with band energies (12 atoms, 96 k-points, bands at 2 k-points): 2.2 min on 16 vCPUs (AMD EPYC).", "Our DFT code, r²SCAN single point with band energies (12 atoms, 96 k-points, bands at 4 k-points): 9 s on 4 vCPUs (AMD EPYC).", "Our DFT code, r²SCAN DFPT Γ-point phonons, permittivity and Born charges with their ground state (12 atoms, 180 k-points, 640-point k-mesh for the density and further k-points of its own for the field's response): 2.1 min on 16 vCPUs (AMD EPYC).", "pydefect, finite-size charge corrections, 10 runs: 2 to 3 s each on 4 vCPUs (AMD EPYC), summing to 28 s.", "Its runs, timed or not, include those on the perfect crystal, and any on an element, but not those behind its hull of competing phases."]}}